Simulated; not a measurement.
{"material": "amorphous SiO₂/largely crystalline HfO₂ with an oxide layer of 50% Ca and 50% U", "family": "dipole layers between amorphous silica and largely crystalline hafnia", "design": {"dopant": "U", "codopant": "Ca", "share": 50}, "added_cations_1e14_per_cm2": {"Ca": 3.63, "U": 3.63}, "method": "Learned potentials made this structure. NEP89 quenched the two films, and PET-MAD relaxed them, and then, with every mass set to 25 u, melted the middle of the stack at 5000 K, held it at 3200 K for 4.5 ps, cooled it to 1400 K in 9 ps and then to 100 K, and relaxed it. r²SCAN at 500 eV (PAW, Γ point, dipole correction) then relaxed it for up to 12 steps, towards 0.12 eV/Å. Atoms tagged 0 stayed where the potentials put them, and those tagged 2 moved as one body. The undoped stacks' and crystalline oxides' values were calculated beforehand in the DFT code, with the same PAW files. A threshold shift is the vacuum step of a blank, which is the same stack with a layer of HfO₂, less this stack's.", "check_against_measurements": "This method missed its check: for six elements, differences between mean shifts were 0.32 V off, where 0.25 was allowed and predicting no change gives 0.44. That supports a large change's direction, and not its size. The other quantities are unchecked. No measured shift was compared for Ca. No measured shift was compared for U.", "limits": "There is no silicon channel, gate metal or fixed charge, and the layer was put at the interface by hand. The potentials have no explicit long-range electrostatics. PET-MAD's energies favour large dipoles more than r²SCAN's do, so it probably exaggerates differences between layers. The slab's free faces can set its gap. The melt's height is fixed by an assumed volume for each oxide, which the added thickness mostly repeats.", "note": "This is one small glass. Its step scatters from glass to glass by 0.6 to 1.2 V, depending on the layer, so only the mean of many is a prediction. A state's shares are as the DFT code divides it among the atoms, and another division would give other shares.", "zero_of_the_shifts": "The blank only adds HfO₂ to HfO₂, which should shift nothing, yet its vacuum step lies 0.26 ± 0.05 V from that of the stack with no layer, for an unknown cause. So the zero of these shifts is unsure by about that much, and those from the blank were mostly more negative than the measured ones.", "threshold_shift_of_all_cells_V": {"mean": -0.321, "standard_error": 0.074, "cells": 124, "mean_from_the_stack_with_no_layer": -0.041}, "r2SCAN": {"vacuum_step_hafnia_less_silica_eV": -1.888, "slab_gap_eV": 1.14, "highest_filled_state_shares": {"Si": 0.04, "O": 0.94, "Hf": 0.0, "Ca": 0.02, "U": 0.0}, "lowest_empty_state_shares": {"Si": 0.0, "O": 0.08, "Hf": 0.0, "Ca": 0.0, "U": 0.92}, "threshold_shift_V": -0.204, "largest_force_left_eV_per_angstrom": 0.076, "dopants": {"Ca": {"effective_coordination_number": 5.38, "oxygen_bond_angstrom": 2.377, "share_of_its_oxygens_on_Si": 0.36, "share_of_its_oxygens_on_Hf": 0.59}, "U": {"effective_coordination_number": 4.9, "oxygen_bond_angstrom": 2.052, "share_of_its_oxygens_on_Si": 0.25, "share_of_its_oxygens_on_Hf": 0.58}}, "Si_O_Si_bridges": 43, "oxygens_on_one_Si": 10, "O_O_bonds": 0}, "structure_from_the_learned_potentials": {"cell_angstrom": [10.5, 10.5, 30.0], "elements": "Si O Si Si Si O O O O Si O O Si O O O O O Si O O Si O O Si Si O Si O Si O O O O Si O O Si O Si O O O Si Si O Si Si Si O Si O O O Si O O O O O O O O Si O O O O O Si O O O Hf Hf Hf Hf Hf Hf O Hf O Hf O O O O O Hf Hf O O O O Hf O O O Hf O O O O O Hf O O O O Hf Hf Hf Hf O O O O O O O O Hf O Hf O O O Hf O O O O Hf O O O O Hf O Hf O O Hf O O O O O O Ca O Ca O Ca O U O O U Ca O U O O O O O U", "tags": "111101100011101111100011001001100010010001111001001111000110010000110111121221211111212122211222211112121211212212112211112112211122112222221222111111111111111111111111", "positions_angstrom": [[8.87, 9.081, 11.908], [7.58, 6.612, 14.804], [7.538, 5.354, 13.763], [2.685, 7.886, 9.486], [8.864, 7.868, 6.495], [8.09, 10.486, 11.736], [2.044, 7.449, 10.902], [5.533, 2.681, 6.833], [7.373, 4.471, 6.193], [2.384, 2.802, 9.048], [5.054, 8.04, 12.415], [9.914, 1.896, 11.869], [6.476, 7.469, 11.967], [10.433, 10.126, 8.723], [4.498, 7.026, 14.753], [8.631, 1.423, 9.733], [9.142, 8.352, 10.47], [3.204, 1.596, 9.787], [8.037, 7.508, 9.578], [9.747, 3.645, 5.544], [7.304, 3.575, 8.637], [9.928, 2.061, 5.924], [6.619, 5.908, 12.493], [0.439, 6.742, 12.863], [4.35, 5.27, 8.952], [6.373, 3.944, 7.343], [3.383, 9.378, 9.61], [0.784, 9.171, 7.711], [3.167, 4.187, 8.833], [0.135, 5.223, 13.389], [9.264, 3.864, 10.451], [6.188, 0.344, 5.814], [8.029, 0.079, 7.659], [1.421, 7.861, 8.397], [0.07, 3.255, 11.156], [2.064, 2.247, 7.585], [4.922, 0.519, 8.166], [5.684, 1.486, 12.009], [10.311, 8.581, 6.574], [8.949, 4.845, 6.325], [3.718, 6.763, 9.032], [2.823, 5.829, 13.014], [7.397, 10.475, 15.762], [8.526, 4.508, 9.183], [4.178, 0.315, 9.599], [1.906, 10.106, 7.028], [2.13, 1.106, 6.451], [8.403, 1.485, 11.293], [5.07, 1.144, 6.666], [5.334, 5.141, 7.684], [4.172, 8.287, 13.787], [4.986, 5.293, 16.746], [5.261, 0.431, 10.829], [8.137, 5.933, 9.79], [7.746, 10.481, 6.053], [3.649, 1.097, 5.868], [9.071, 6.394, 5.82], [5.062, 4.973, 10.336], [2.077, 1.139, 13.739], [9.815, 1.931, 7.553], [0.899, 1.515, 5.453], [7.768, 8.189, 12.718], [9.45, 4.824, 7.882], [9.256, 0.728, 8.492], [8.181, 7.773, 7.98], [7.981, 8.925, 5.614], [0.724, 4.132, 12.315], [7.05, 2.328, 11.586], [8.751, 1.072, 5.336], [1.989, 7.107, 12.472], [6.639, 7.818, 10.377], [1.093, 2.966, 9.98], [2.931, 1.428, 18.617], [6.817, 9.039, 24.235], [8.663, 7.395, 19.325], [8.567, 6.455, 23.136], [5.064, 1.203, 23.133], [3.242, 2.117, 20.347], [5.064, 6.453, 23.137], [4.884, 9.638, 19.477], [6.551, 4.754, 20.547], [6.974, 0.737, 18.649], [8.564, 2.042, 18.793], [1.504, 6.272, 21.029], [1.563, 10.334, 24.604], [2.186, 7.253, 16.083], [10.32, 5.046, 22.656], [8.45, 2.451, 16.868], [10.316, 9.042, 24.235], [1.564, 6.453, 23.14], [10.312, 10.296, 22.651], [1.583, 1.033, 21.019], [1.97, 3.799, 20.405], [3.313, 10.291, 22.649], [10.316, 3.79, 24.237], [6.816, 2.316, 22.845], [1.563, 2.64, 24.661], [5.065, 6.39, 21.04], [1.689, 7.051, 18.047], [4.395, 2.316, 12.519], [8.651, 5.906, 20.86], [8.567, 7.891, 24.662], [3.203, 0.422, 16.186], [5.064, 10.332, 24.606], [6.496, 0.009, 20.389], [10.316, 7.572, 22.845], [2.001, 5.15, 17.352], [2.603, 8.371, 13.295], [8.563, 10.332, 24.61], [5.273, 7.75, 19.368], [8.566, 1.204, 23.135], [3.316, 9.039, 24.234], [10.386, 10.464, 20.523], [1.565, 7.893, 24.664], [5.019, 1.263, 21.043], [7.122, 8.536, 20.091], [6.817, 10.289, 22.65], [3.314, 7.566, 22.848], [10.001, 8.642, 20.034], [8.335, 7.642, 17.354], [1.015, 2.153, 16.503], [0.24, 0.582, 13.905], [10.315, 2.324, 22.842], [3.985, 1.152, 14.368], [5.564, 7.944, 17.395], [6.816, 7.566, 22.846], [8.562, 5.082, 24.607], [3.27, 5.355, 20.566], [8.591, 0.842, 20.875], [3.376, 6.832, 19.103], [5.065, 2.64, 24.659], [3.312, 5.039, 22.654], [0.033, 4.897, 20.437], [4.655, 3.879, 20.265], [6.813, 5.04, 22.651], [3.314, 2.317, 22.846], [5.063, 5.081, 24.609], [3.314, 3.788, 24.237], [8.567, 2.64, 24.663], [1.562, 1.205, 23.132], [10.091, 9.449, 12.894], [5.066, 7.891, 24.66], [6.816, 3.788, 24.235], [1.565, 5.083, 24.616], [8.083, 4.979, 16.908], [0.708, 4.995, 14.874], [9.979, 3.519, 19.165], [1.668, 9.156, 18.061], [3.537, 3.908, 14.822], [5.324, 10.333, 17.156], [6.859, 3.995, 14.325], [4.601, 4.575, 12.377], [6.108, 0.918, 13.483], [8.723, 8.7, 15.292], [7.431, 3.216, 19.944], [7.299, 1.869, 15.148], [10.218, 0.739, 18.678], [0.157, 10.113, 15.599], [2.937, 5.543, 15.435], [10.345, 4.126, 16.894], [6.725, 6.136, 19.058], [1.482, 0.493, 17.244], [9.037, 5.02, 13.293], [4.492, 9.726, 14.396], [9.091, 1.732, 14.282], [5.413, 1.844, 15.825], [10.454, 6.233, 18.807], [6.68, 6.224, 16.778]]}, "structure_after_r2SCAN": {"cell_angstrom": [10.5, 10.5, 30.0], "elements": "Si O Si Si Si O O O O Si O O Si O O O O O Si O O Si O O Si Si O Si O Si O O O O Si O O Si O Si O O O Si Si O Si Si Si O Si O O O Si O O O O O O O O Si O O O O O Si O O O Hf Hf Hf Hf Hf Hf O Hf O Hf O O O O O Hf Hf O O O O Hf O O O Hf O O O O O Hf O O O O Hf Hf Hf Hf O O O O O O O O Hf O Hf O O O Hf O O O O Hf O O O O Hf O Hf O O Hf O O O O O O Ca O Ca O Ca O U O O U Ca O U O O O O O U", "tags": "111101100011101111100011001001100010010001111001001111000110010000110111121221211111212122211222211112121211212212112211112112211122112222221222111111111111111111111111", "positions_angstrom": [[8.956, 9.043, 11.852], [7.476, 6.573, 14.832], [7.459, 5.358, 13.746], [2.674, 7.87, 9.496], [8.864, 7.868, 6.495], [8.104, 10.418, 11.738], [2.09, 7.412, 10.939], [5.533, 2.681, 6.833], [7.373, 4.471, 6.193], [2.384, 2.802, 9.048], [5.201, 8.183, 12.635], [9.878, 1.883, 11.874], [6.531, 7.536, 12.032], [10.433, 10.126, 8.723], [4.534, 6.913, 14.859], [8.614, 1.4, 9.747], [9.176, 8.306, 10.422], [3.193, 1.59, 9.786], [8.017, 7.503, 9.571], [9.747, 3.645, 5.544], [7.304, 3.575, 8.637], [9.928, 2.061, 5.924], [6.587, 5.953, 12.473], [0.463, 6.718, 12.882], [4.35, 5.27, 8.952], [6.373, 3.944, 7.343], [3.348, 9.372, 9.604], [0.784, 9.171, 7.711], [3.167, 4.187, 8.833], [0.06, 5.212, 13.369], [9.244, 3.862, 10.441], [6.188, 0.344, 5.814], [8.029, 0.079, 7.659], [1.421, 7.861, 8.397], [0.038, 3.237, 11.141], [2.064, 2.247, 7.585], [4.922, 0.519, 8.166], [5.606, 1.407, 12.019], [10.311, 8.581, 6.574], [8.949, 4.845, 6.325], [3.718, 6.763, 9.032], [2.823, 5.737, 13.065], [7.201, 10.462, 15.765], [8.514, 4.517, 9.173], [4.149, 0.3, 9.576], [1.906, 10.106, 7.028], [2.13, 1.106, 6.451], [8.366, 1.43, 11.305], [5.07, 1.144, 6.666], [5.334, 5.141, 7.684], [4.207, 8.237, 13.955], [4.56, 5.145, 16.763], [5.222, 0.39, 10.812], [8.077, 5.927, 9.784], [7.746, 10.481, 6.053], [3.649, 1.097, 5.868], [9.071, 6.394, 5.82], [5.067, 4.966, 10.332], [1.971, 1.072, 13.604], [9.815, 1.931, 7.553], [0.899, 1.515, 5.453], [7.913, 8.146, 12.742], [9.45, 4.824, 7.882], [9.256, 0.728, 8.492], [8.181, 7.773, 7.98], [7.981, 8.925, 5.614], [0.659, 4.118, 12.315], [7.008, 2.234, 11.665], [8.751, 1.072, 5.336], [2.034, 7.045, 12.51], [6.659, 7.875, 10.436], [1.087, 2.955, 9.988], [2.448, 1.424, 18.594], [6.362, 9.011, 24.188], [8.257, 7.386, 19.284], [8.112, 6.427, 23.089], [4.61, 1.176, 23.087], [2.795, 2.106, 20.321], [4.61, 6.425, 23.09], [4.477, 9.624, 19.412], [6.11, 4.74, 20.484], [6.585, 0.729, 18.603], [8.171, 2.027, 18.745], [1.066, 6.259, 20.978], [1.109, 10.306, 24.558], [2.055, 7.132, 16.066], [9.865, 5.019, 22.61], [8.182, 2.434, 16.805], [9.861, 9.014, 24.189], [1.11, 6.426, 23.094], [9.857, 10.268, 22.605], [1.141, 1.025, 20.988], [1.525, 3.79, 20.382], [2.859, 10.263, 22.603], [9.861, 3.762, 24.191], [6.362, 2.288, 22.799], [1.108, 2.612, 24.614], [4.629, 6.379, 20.995], [1.337, 7.01, 17.964], [4.348, 2.29, 12.526], [8.215, 5.9, 20.804], [8.112, 7.863, 24.616], [2.91, 0.578, 16.16], [4.61, 10.304, 24.56], [6.069, -0.001, 20.334], [9.862, 7.544, 22.799], [1.67, 5.075, 17.375], [2.68, 8.275, 13.352], [8.109, 10.305, 24.564], [4.86, 7.735, 19.339], [8.112, 1.176, 23.088], [2.861, 9.012, 24.187], [9.957, 10.461, 20.475], [1.11, 7.866, 24.617], [4.574, 1.239, 20.991], [6.708, 8.526, 20.047], [6.363, 10.262, 22.603], [2.86, 7.538, 22.802], [9.582, 8.644, 19.969], [7.928, 7.648, 17.323], [0.622, 2.088, 16.337], [0.131, 0.58, 13.801], [9.86, 2.296, 22.796], [3.809, 1.116, 14.358], [5.176, 7.917, 17.361], [6.362, 7.538, 22.8], [8.108, 5.054, 24.56], [2.831, 5.339, 20.52], [8.166, 0.84, 20.821], [2.965, 6.844, 19.076], [4.611, 2.612, 24.613], [2.857, 5.011, 22.607], [-0.399, 4.897, 20.386], [4.216, 3.866, 20.228], [6.358, 5.012, 22.605], [2.86, 2.289, 22.8], [4.609, 5.053, 24.563], [2.859, 3.76, 24.19], [8.112, 2.613, 24.616], [1.108, 1.178, 23.085], [10.246, 9.465, 12.703], [4.611, 7.863, 24.614], [6.361, 3.76, 24.188], [1.11, 5.055, 24.57], [7.523, 4.909, 16.92], [0.559, 4.932, 14.873], [9.57, 3.517, 19.105], [1.288, 9.107, 17.938], [3.26, 3.686, 14.858], [5.044, 10.277, 17.054], [6.721, 4.002, 14.24], [4.632, 4.535, 12.363], [5.93, 0.734, 13.469], [8.506, 8.667, 15.301], [7.024, 3.229, 19.875], [7.12, 1.825, 15.073], [9.844, 0.744, 18.628], [-0.028, 10.049, 15.48], [2.77, 5.361, 15.496], [10.0, 4.1, 16.863], [6.286, 6.121, 18.978], [1.125, 0.473, 17.163], [8.961, 5.041, 13.274], [4.363, 9.653, 14.703], [8.892, 1.641, 14.216], [5.262, 1.834, 15.765], [10.052, 6.217, 18.73], [6.258, 6.251, 16.688]]}, "run_times": ["melt and quench of 2 cells with the learned potential PET-MAD, 64 runs (168 atoms): 3,967 to 7,503 s each on 4 vCPUs (AMD EPYC).", "r²SCAN relaxation, 128 runs (168 atoms): 435 to 2,648 s each on 16 vCPUs (AMD EPYC, Intel Xeon).", "HSE06 single point, 4 runs (168 atoms): 721 to 2,052 s each on 16 vCPUs (AMD EPYC, Intel Xeon)."]}